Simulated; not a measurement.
{"formula": "Y2ZnIn2", "space_group": "C2/m", "property": "orbital make-up of the electronic states", "method": {"name": "r²SCAN, with Löwdin's projections of the states", "program": "our DFT code", "known_error": "In our tests on 61 crystals, our DFT code and VASP agreed within 0.05 eV on a centre and 1 point on a share nine times in ten, but another choice of orbitals often changes a share by 10 to 60% of itself, and typically moves a centre by 0.1 eV, or by 0.3 for an early metal's d and 0.7 for a metal's p."}, "notes": ["Our DFT code projects the states on free atoms' orbitals, made orthogonal by Löwdin's method, and our own script averages over energy, so counts and shares are approximate.", "A shell's centre is the mean energy of the middle 80% of its filled states, over all its element's atoms, and its marks are the means around their 10% and 90% points. Its count includes its share of the bonds, so a formally empty shell has one too.", "In our tests against measurement (in arXiv:1505.05245 and arXiv:2007.11150), r²SCAN put the d states of Zn and Cd 1.6 to 3.2 eV too high.", "Energies are from the Fermi level, and states are counted down to −17 eV. A shell may have gaps between its marks, so its centre is a mean and needn't be a level. Weight in a distant band can pull a mark far out, and the centre too.", "Densities of states are of both spins, and are converged to about 5%, except beside narrow peaks and in dips. Those at the Fermi level are averaged over about 0.1 eV, so beside a steep edge they take in its tail.", "The rest of the states lies in shells that aren't named, such as most elements' outer s, or in no orbital, as between the atoms. Most metals' empty p shells aren't projected on, so their neighbours' counts and shares take in part of that weight.", "The d shell of Y is wide enough to take in part of the neighbours' states, so its weight in the filled states and at the Fermi level can be too high.", "These states are calculated without spin–orbit coupling, which would split In 5p."], "caution": "The crystal's structure or ground state is in some doubt; see the notes after the results.", "structure": {"cell": {"a": 11.104, "b": 4.582, "c": 10.906, "beta": 116.89}, "sites": [["Y", "4i", 0.0124, 0, 0.3307], ["Y", "4i", 0.1812, 0, 0.0994], ["Zn", "4i", 0.2786, 0, 0.6632], ["In", "4i", 0.3523, 0, 0.4353], ["In", "4i", 0.4748, 0, 0.1196]], "relaxed_in": "r²SCAN", "starting_structure": "a calculated one from the Alexandria database"}, "values": {"filled_shells": {"Y 4d": {"electrons_per_atom": 2.1, "centre_eV": -1.69, "lower_mark_eV": -5.6, "upper_mark_eV": -0.2}, "Zn 3d": {"electrons_per_atom": 9.9, "centre_eV": -7.42, "lower_mark_eV": -7.6, "upper_mark_eV": -7.2}, "In 5s": {"electrons_per_atom": 1.2, "centre_eV": -5.86, "lower_mark_eV": -8.0, "upper_mark_eV": -2.6}, "In 5p": {"electrons_per_atom": 2.7, "centre_eV": -2.13, "lower_mark_eV": -5.7, "upper_mark_eV": -0.6}}, "states_at_the_fermi_level_per_eV_per_atom": 0.44, "mean_states_per_eV_per_atom_in_ranges_from_the_fermi_level": {"−1.5 to 0 eV": 0.7, "−0.3 to 0 eV": 0.53, "0 to 0.3 eV": 0.41, "0 to 1.5 eV": 0.52}, "shares_at_the_fermi_level_percent": {"Y 4d": 69, "In 5p": 21, "In 5s": 2, "the rest": 8}, "states_at_the_fermi_level_per_eV_per_atom_of_its_element": {"Y 4d": 0.76, "Zn 3d": 0.011, "In 5s": 0.017, "In 5p": 0.23}}, "ground_state": {"method": "r²SCAN", "program": "our DFT code", "energy_above_hull_meV_per_atom": 33, "magnetic_order": "ferromagnetic"}, "notes_on_the_results": {"notes": ["Within 1.5 eV of the Fermi level the density of states, per eV and atom and averaged over about 0.1 eV, is highest (0.88) at −1.00 eV. It stays above half of that from −1.98 to +0.03 eV, which reaches beyond those 1.5 eV. Within 1.5 eV of the Fermi level it is lowest (0.39) at +0.15 eV.", "The remaining notes are on the crystal's structure and ground state.", "DFT often gives a metal weak moments that the real one lacks, so this one's may not be real."]}, "run_times": {"this_property": ["Our DFT code, r²SCAN single point with density of states (10 atoms, 9×9×9 k-mesh, 16×16×16 k-mesh for the density of states, spin-polarised): 4.8 min on 16 vCPUs (AMD EPYC)."]}}